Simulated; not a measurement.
{"formula": "Ce6Si4S17", "space_group": "P-1", "property": "a calculation that gave no result", "of": "relaxed structure and ground state", "method": {"name": "SCAN", "program": "VASP 6.6.1", "in_general": "The crystal is relaxed with density functional theory in VASP, a plane-wave PAW code, using SCAN, a meta-GGA functional, with spin. DFT starts from a learned potential's guess (PET-MAD or PET-OMat) where that lies near the starting structure, and from the starting structure too where the guess goes far. A few collinear magnetic orders are tried wherever a moment survives, and the relaxation keeps the starting symmetry unless such an order lowers it. All this is at 0 K, for perfectly ordered crystals, without zero-point energy, spin–orbit coupling, a Hubbard U or long-range dispersion forces. VASP gives the energies, forces and stresses, and our own optimiser moves the atoms and the cell, with the stress corrected for the finite cutoff."}, "notes": ["Its times may leave out other runs that it had begun."], "structure": {"relaxed_in": null, "starting_structure": "a measured one from the Crystallography Open Database", "before_relaxation": {"space_group": "P-1", "cell": {"a": 8.958, "b": 10.002, "c": 14.265, "alpha": 82.19, "beta": 86.89, "gamma": 89.51}, "sites": [["Ce", "2i", 0.0225, 0.2687, 0.4591], ["Ce", "2i", 0.0816, 0.5789, 0.1666], ["Ce", "2i", 0.1061, 0.8846, 0.8183], ["Ce", "2i", 0.3303, 0.9135, 0.3421], ["Ce", "2i", 0.372, 0.569, 0.6733], ["Ce", "2i", 0.4467, 0.2395, 0.0006], ["Si", "2i", 0.2311, 0.9382, 0.0987], ["Si", "2i", 0.25, 0, 0.5846], ["Si", "2i", 0.2513, 0.559, 0.9227], ["Si", "2i", 0.2735, 0.5567, 0.3949], ["S", "2i", 0.0097, 0.8719, 0.1133], ["S", "2i", 0.0137, 0.9964, 0.6229], ["S", "2i", 0.0422, 0.6473, 0.9524], ["S", "2i", 0.0718, 0.6453, 0.721], ["S", "2i", 0.1059, 0.7, 0.346], ["S", "2i", 0.1841, 0.4821, 0.5327], ["S", "2i", 0.2477, 0.1134, 0.1681], ["S", "2i", 0.2585, 0.3851, 0.8502], ["S", "2i", 0.2946, 0.8095, 0.5402], ["S", "2i", 0.2972, 0.4107, 0.3047], ["S", "2i", 0.3117, 0.1351, 0.4627], ["S", "2i", 0.3215, 0.9808, 0.9572], ["S", "2i", 0.3407, 0.5015, 0.0567], ["S", "2i", 0.3555, 0.0297, 0.7074], ["S", "2i", 0.3674, 0.7844, 0.1666], ["S", "2i", 0.3855, 0.7114, 0.8395], ["S", "2i", 0.4818, 0.652, 0.3981]]}}, "notes_on_the_results": {"notes": ["It was stopped before it finished."]}, "run_times": {"this_calculation": ["The learned potential PET-MAD, first guess at the structure, which DFT may not use (54 atoms): 14 s on 4 vCPUs (Intel Xeon).", "VASP, SCAN single point (54 atoms, 4 k-points, spin-polarised, light settings): 5.0 h on 16 vCPUs (AMD EPYC).", "The learned potential PET-OMat, finite-difference Hessian to precondition DFT's relaxation (54 atoms): 25 s on 4 vCPUs (Intel Xeon).", "VASP, SCAN relaxation, unfinished (54 atoms, 12 k-points, spin-polarised): 5.0 h on 32 vCPUs (AMD EPYC).", "Together these used 240 vCPU-hours."]}}